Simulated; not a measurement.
{"formula": "NaBaFe2F9", "space_group": "P2_1/c", "property": "infrared spectrum", "method": {"name": "r²SCAN+U (U = 2.5 eV on Fe), from the harmonic vibrations at Γ and the Born charges, with those charges from Berry phases, and with the electronic permittivity in HSE06", "program": "dft", "known_error": "In our tests of r²SCAN on 200 measured infrared and Raman lines of 41 crystals, half of the frequencies were within 1.6% and nine in ten within 7%, soft ones worst, but no intensity was compared with a measurement; none of those tests was on a magnet."}, "notes": ["In our tests HSE06's electronic permittivity was 5% below the measured one in MnO, and 7 to 25% below PBEsol+U's in four oxides.", "By symmetry, the optical modes are 39Ag + 39Bg, seen in Raman spectra alone; and 38Au + 37Bu, seen in infrared spectra alone.", "Only a few kinds of bond are examined in naming a mode's motion, so it may also stretch others.", "The lines are at their harmonic, transverse frequencies. Stability away from Γ wasn't calculated. Intensities are areas, averaged over directions and for a mole of the formula as it's written. A relative one has the largest as 100, and is null where symmetry forbids the line. Brackets give the direction of the field that is absorbed. Only the main shares of the kinetic energy are given.", "The remaining notes are on the crystal's structure and ground state.", "In our tests on five chlorides and bromides, the gap in r²SCAN with a U was up to 1.5 eV too narrow. We have tested no fluoride, whose gap may be several eV too narrow.", "r²SCAN+U can choose the wrong magnetic order, or give one to a crystal that really has none."], "caution": "Some of these results are doubtful; see the notes after them.", "structure": {"cell": {"a": 5.458, "b": 17.478, "c": 8.951, "beta": 125.17}, "sites": [["Na", "4e", 0.0302, 0.0383, 0.2946], ["Ba", "4e", 0.1559, 0.7138, 0.9358], ["Fe", "4e", 0.3132, 0.1236, 0.0915], ["Fe", "4e", 0.49, 0.5811, 0.7329], ["F", "4e", 0.0867, 0.5764, 0.4984], ["F", "4e", 0.1123, 0.0825, 0.5525], ["F", "4e", 0.1147, 0.208, 0.9322], ["F", "4e", 0.2859, 0.1644, 0.2783], ["F", "4e", 0.2988, 0.6652, 0.2988], ["F", "4e", 0.3249, 0.0683, 0.9042], ["F", "4e", 0.3118, 0.5792, 0.8609], ["F", "4e", 0.4915, 0.1889, 0.7805], ["F", "4e", 0.4979, 0.0314, 0.2414]], "relaxed_in": "r²SCAN+U (U = 2.5 eV on Fe)", "starting_structure": "a measured one from the Crystallography Open Database"}, "values": {"infrared_active_lines": 75, "strongest_line_cm-1": 483, "its_intensity_km_per_mol": 529, "total_intensity_km_per_mol": 3698, "highest_polar_longitudinal_frequency_cm-1": 602, "lines": [{"frequency_cm-1": 33, "symmetry": "Ag", "relative_intensity": null, "raman_active": true, "kinetic_energy": "Ba 47%, F 30%, Fe 18%"}, {"frequency_cm-1": 39, "symmetry": "Ag", "relative_intensity": null, "raman_active": true, "kinetic_energy": "F 40%, Ba 35%, Fe 19%"}, {"frequency_cm-1": 44, "symmetry": "Au (∥ b)", "relative_intensity": 0, "raman_active": false, "kinetic_energy": "F 55%, Fe 25%, Na 16%"}, {"frequency_cm-1": 49, "symmetry": "Bg", "relative_intensity": null, "raman_active": true, "kinetic_energy": "F 59%, Na 21%"}, {"frequency_cm-1": 50, "symmetry": "Au (∥ b)", "relative_intensity": 0, "raman_active": false, "kinetic_energy": "F 48%, Fe 34%"}, {"frequency_cm-1": 59, "symmetry": "Bg", "relative_intensity": null, "raman_active": true, "kinetic_energy": "F 32%, Na 29%, Fe 20%"}, {"frequency_cm-1": 62, "symmetry": "Bu (⊥ b)", "relative_intensity": 2, "raman_active": false, "kinetic_energy": "F 46%, Ba 30%"}, {"frequency_cm-1": 65, "symmetry": "Ag", "relative_intensity": null, "raman_active": true, "kinetic_energy": "Na 43%, Ba 28%, F 25%"}, {"frequency_cm-1": 68, "symmetry": "Au (∥ b)", "relative_intensity": 7, "raman_active": false, "kinetic_energy": "F 63%, Ba 16%, Fe 15%"}, {"frequency_cm-1": 69, "symmetry": "Ag", "relative_intensity": null, "raman_active": true, "kinetic_energy": "Ba 33%, Na 30%, F 28%"}, {"frequency_cm-1": 71, "symmetry": "Bu (⊥ b)", "relative_intensity": 10, "raman_active": false, "kinetic_energy": "Na 44%, Ba 36%, F 18%"}, {"frequency_cm-1": 74, "symmetry": "Bg", "relative_intensity": null, "raman_active": true, "kinetic_energy": "Ba 38%, Na 34%, F 20%"}, {"frequency_cm-1": 74, "symmetry": "Au (∥ b)", "relative_intensity": 3, "raman_active": false, "kinetic_energy": "Ba 57%, F 27%"}, {"frequency_cm-1": 75, "symmetry": "Bg", "relative_intensity": null, "raman_active": true, "kinetic_energy": "Ba 67%"}, {"frequency_cm-1": 76, "symmetry": "Ag", "relative_intensity": null, "raman_active": true, "kinetic_energy": "Ba 59%, Na 20%"}, {"frequency_cm-1": 77, "symmetry": "Au (∥ b)", "relative_intensity": 4, "raman_active": false, "kinetic_energy": "Ba 45%, Na 27%, F 23%"}, {"frequency_cm-1": 82, "symmetry": "Au (∥ b)", "relative_intensity": 7, "raman_active": false, "kinetic_energy": "Na 62%, F 24%"}, {"frequency_cm-1": 87, "symmetry": "Bu (⊥ b)", "relative_intensity": 16, "raman_active": false, "kinetic_energy": "Ba 38%, F 35%, Na 18%"}, {"frequency_cm-1": 90, "symmetry": "Bu (⊥ b)", "relative_intensity": 2, "raman_active": false, "kinetic_energy": "Ba 58%, F 19%"}, {"frequency_cm-1": 90, "symmetry": "Bg", "relative_intensity": null, "raman_active": true, "kinetic_energy": "F 45%, Fe 19%, Ba 19%"}, {"frequency_cm-1": 90, "symmetry": "Bg", "relative_intensity": null, "raman_active": true, "kinetic_energy": "F 61%, Ba 21%"}, {"frequency_cm-1": 92, "symmetry": "Bu (⊥ b)", "relative_intensity": 22, "raman_active": false, "kinetic_energy": "F 37%, Ba 30%, Na 17%"}, {"frequency_cm-1": 95, "symmetry": "Ag", "relative_intensity": null, "raman_active": true, "kinetic_energy": "F 49%, Na 21%, Ba 16%"}, {"frequency_cm-1": 96, "symmetry": "Bg", "relative_intensity": null, "raman_active": true, "kinetic_energy": "F 52%, Ba 22%"}, {"frequency_cm-1": 102, "symmetry": "Ag", "relative_intensity": null, "raman_active": true, "kinetic_energy": "F 50%, Na 23%, Ba 18%"}, {"frequency_cm-1": 102, "symmetry": "Bg", "relative_intensity": null, "raman_active": true, "kinetic_energy": "F 47%, Ba 32%, Na 18%"}, {"frequency_cm-1": 103, "symmetry": "Au (∥ b)", "relative_intensity": 4, "raman_active": false, "kinetic_energy": "F 55%, Ba 28%"}, {"frequency_cm-1": 106, "symmetry": "Bu (⊥ b)", "relative_intensity": 2, "raman_active": false, "kinetic_energy": "F 65%, Na 18%"}, {"frequency_cm-1": 108, "symmetry": "Bu (⊥ b)", "relative_intensity": 0, "raman_active": false, "kinetic_energy": "F 67%"}, {"frequency_cm-1": 112, "symmetry": "Ag", "relative_intensity": null, "raman_active": true, "kinetic_energy": "F 66%, Ba 16%"}, {"frequency_cm-1": 113, "symmetry": "Au (∥ b)", "relative_intensity": 0, "raman_active": false, "kinetic_energy": "F 66%, Ba 20%"}, {"frequency_cm-1": 115, "symmetry": "Bg", "relative_intensity": null, "raman_active": true, "kinetic_energy": "F 55%, Na 36%"}, {"frequency_cm-1": 117, "symmetry": "Ag", "relative_intensity": null, "raman_active": true, "kinetic_energy": "F 56%, Na 23%"}, {"frequency_cm-1": 118, "symmetry": "Ag", "relative_intensity": null, "raman_active": true, "kinetic_energy": "F 72%"}, {"frequency_cm-1": 119, "symmetry": "Bu (⊥ b)", "relative_intensity": 2, "raman_active": false, "kinetic_energy": "F 75%"}, {"frequency_cm-1": 126, "symmetry": "Bg", "relative_intensity": null, "raman_active": true, "kinetic_energy": "F 60%, Fe 26%"}, {"frequency_cm-1": 126, "symmetry": "Ag", "relative_intensity": null, "raman_active": true, "kinetic_energy": "F 66%, Na 20%"}, {"frequency_cm-1": 127, "symmetry": "Bu (⊥ b)", "relative_intensity": 1, "raman_active": false, "kinetic_energy": "F 88%"}, {"frequency_cm-1": 128, "symmetry": "Bg", "relative_intensity": null, "raman_active": true, "kinetic_energy": "F 68%"}, {"frequency_cm-1": 128, "symmetry": "Au (∥ b)", "relative_intensity": 3, "raman_active": false, "kinetic_energy": "F 85%"}, {"frequency_cm-1": 131, "symmetry": "Au (∥ b)", "relative_intensity": 0, "raman_active": false, "kinetic_energy": "F 60%, Na 32%"}, {"frequency_cm-1": 132, "symmetry": "Ag", "relative_intensity": null, "raman_active": true, "kinetic_energy": "F 59%, Fe 30%"}, {"frequency_cm-1": 134, "symmetry": "Bg", "relative_intensity": null, "raman_active": true, "kinetic_energy": "F 56%, Fe 28%"}, {"frequency_cm-1": 136, "symmetry": "Bu (⊥ b)", "relative_intensity": 11, "raman_active": false, "kinetic_energy": "Na 46%, F 44%"}, {"frequency_cm-1": 141, "symmetry": "Au (∥ b)", "relative_intensity": 6, "raman_active": false, "kinetic_energy": "F 49%, Ba 29%, Na 19%"}, {"frequency_cm-1": 142, "symmetry": "Ag", "relative_intensity": null, "raman_active": true, "kinetic_energy": "F 74%"}, {"frequency_cm-1": 147, "symmetry": "Au (∥ b)", "relative_intensity": 4, "raman_active": false, "kinetic_energy": "F 71%, Ba 20%"}, {"frequency_cm-1": 148, "symmetry": "Bu (⊥ b)", "relative_intensity": 3, "raman_active": false, "kinetic_energy": "F 71%, Na 17%"}, {"frequency_cm-1": 150, "symmetry": "Bg", "relative_intensity": null, "raman_active": true, "kinetic_energy": "F 68%, Fe 17%"}, {"frequency_cm-1": 151, "symmetry": "Ag", "relative_intensity": null, "raman_active": true, "kinetic_energy": "F 89%"}, {"frequency_cm-1": 152, "symmetry": "Bu (⊥ b)", "relative_intensity": 2, "raman_active": false, "kinetic_energy": "F 87%"}, {"frequency_cm-1": 159, "symmetry": "Au (∥ b)", "relative_intensity": 0, "raman_active": false, "kinetic_energy": "F 83%"}, {"frequency_cm-1": 160, "symmetry": "Bg", "relative_intensity": null, "raman_active": true, "kinetic_energy": "F 87%"}, {"frequency_cm-1": 170, "symmetry": "Bg", "relative_intensity": null, "raman_active": true, "kinetic_energy": "F 66%, Fe 18%"}, {"frequency_cm-1": 170, "symmetry": "Ag", "relative_intensity": null, "raman_active": true, "kinetic_energy": "F 62%, Fe 30%"}, {"frequency_cm-1": 171, "symmetry": "Bu (⊥ b)", "relative_intensity": 2, "raman_active": false, "kinetic_energy": "F 84%"}, {"frequency_cm-1": 172, "symmetry": "Au (∥ b)", "relative_intensity": 0, "raman_active": false, "kinetic_energy": "F 83%"}, {"frequency_cm-1": 178, "symmetry": "Bu (⊥ b)", "relative_intensity": 0, "raman_active": false, "kinetic_energy": "F 88%"}, {"frequency_cm-1": 180, "symmetry": "Au (∥ b)", "relative_intensity": 0, "raman_active": false, "kinetic_energy": "F 92%"}, {"frequency_cm-1": 184, "symmetry": "Bg", "relative_intensity": null, "raman_active": true, "kinetic_energy": "F 74%, Fe 20%"}, {"frequency_cm-1": 185, "symmetry": "Ag", "relative_intensity": null, "raman_active": true, "kinetic_energy": "F 72%, Fe 21%"}, {"frequency_cm-1": 185, "symmetry": "Bu (⊥ b)", "relative_intensity": 2, "raman_active": false, "kinetic_energy": "F 84%"}, {"frequency_cm-1": 189, "symmetry": "Ag", "relative_intensity": null, "raman_active": true, "kinetic_energy": "F 72%, Fe 20%"}, {"frequency_cm-1": 193, "symmetry": "Au (∥ b)", "relative_intensity": 0, "raman_active": false, "kinetic_energy": "F 82%"}, {"frequency_cm-1": 194, "symmetry": "Bu (⊥ b)", "relative_intensity": 0, "raman_active": false, "kinetic_energy": "F 74%, Fe 20%"}, {"frequency_cm-1": 197, "symmetry": "Bg", "relative_intensity": null, "raman_active": true, "kinetic_energy": "F 71%, Fe 24%"}, {"frequency_cm-1": 198, "symmetry": "Au (∥ b)", "relative_intensity": 0, "raman_active": false, "kinetic_energy": "F 60%, Fe 34%"}, {"frequency_cm-1": 200, "symmetry": "Ag", "relative_intensity": null, "raman_active": true, "kinetic_energy": "F 83%, Fe 16%"}, {"frequency_cm-1": 202, "symmetry": "Bu (⊥ b)", "relative_intensity": 7, "raman_active": false, "kinetic_energy": "F 73%, Na 17%"}, {"frequency_cm-1": 202, "symmetry": "Au (∥ b)", "relative_intensity": 0, "raman_active": false, "kinetic_energy": "F 59%, Na 23%, Fe 17%"}, {"frequency_cm-1": 205, "symmetry": "Bg", "relative_intensity": null, "raman_active": true, "kinetic_energy": "F 95%"}, {"frequency_cm-1": 206, "symmetry": "Ag", "relative_intensity": null, "raman_active": true, "kinetic_energy": "F 94%"}, {"frequency_cm-1": 209, "symmetry": "Bg", "relative_intensity": null, "raman_active": true, "kinetic_energy": "F 69%, Fe 18%"}, {"frequency_cm-1": 218, "symmetry": "Bg", "relative_intensity": null, "raman_active": true, "kinetic_energy": "F 69%, Na 21%"}, {"frequency_cm-1": 220, "symmetry": "Ag", "relative_intensity": null, "raman_active": true, "kinetic_energy": "F 73%, Na 24%"}, {"frequency_cm-1": 221, "symmetry": "Bu (⊥ b)", "relative_intensity": 3, "raman_active": false, "kinetic_energy": "F 75%, Fe 17%"}, {"frequency_cm-1": 229, "symmetry": "Au (∥ b)", "relative_intensity": 1, "raman_active": false, "kinetic_energy": "F 92%"}, {"frequency_cm-1": 231, "symmetry": "Ag", "relative_intensity": null, "raman_active": true, "kinetic_energy": "F 85%"}, {"frequency_cm-1": 232, "symmetry": "Au (∥ b)", "relative_intensity": 13, "raman_active": false, "kinetic_energy": "F 63%, Fe 30%"}, {"frequency_cm-1": 233, "symmetry": "Bg", "relative_intensity": null, "raman_active": true, "kinetic_energy": "F 83%"}, {"frequency_cm-1": 235, "symmetry": "Bu (⊥ b)", "relative_intensity": 15, "raman_active": false, "kinetic_energy": "F 72%, Fe 24%"}, {"frequency_cm-1": 236, "symmetry": "Bu (⊥ b)", "relative_intensity": 12, "raman_active": false, "kinetic_energy": "F 62%, Fe 29%"}, {"frequency_cm-1": 240, "symmetry": "Au (∥ b)", "relative_intensity": 0, "raman_active": false, "kinetic_energy": "F 63%, Fe 36%"}, {"frequency_cm-1": 248, "symmetry": "Ag", "relative_intensity": null, "raman_active": true, "kinetic_energy": "F 75%, Fe 21%"}, {"frequency_cm-1": 250, "symmetry": "Ag", "relative_intensity": null, "raman_active": true, "kinetic_energy": "F 73%, Fe 25%"}, {"frequency_cm-1": 252, "symmetry": "Bg", "relative_intensity": null, "raman_active": true, "kinetic_energy": "F 71%, Fe 22%"}, {"frequency_cm-1": 252, "symmetry": "Au (∥ b)", "relative_intensity": 14, "raman_active": false, "kinetic_energy": "F 78%, Fe 19%"}, {"frequency_cm-1": 253, "symmetry": "Bu (⊥ b)", "relative_intensity": 8, "raman_active": false, "kinetic_energy": "F 74%, Fe 18%"}, {"frequency_cm-1": 258, "symmetry": "Au (∥ b)", "relative_intensity": 0, "raman_active": false, "kinetic_energy": "F 75%, Fe 17%"}, {"frequency_cm-1": 258, "symmetry": "Bu (⊥ b)", "relative_intensity": 25, "raman_active": false, "kinetic_energy": "F 77%, Fe 19%"}, {"frequency_cm-1": 262, "symmetry": "Bg", "relative_intensity": null, "raman_active": true, "kinetic_energy": "F 79%, Fe 16%"}, {"frequency_cm-1": 263, "symmetry": "Ag", "relative_intensity": null, "raman_active": true, "kinetic_energy": "F 77%, Fe 17%"}, {"frequency_cm-1": 266, "symmetry": "Bu (⊥ b)", "relative_intensity": 21, "raman_active": false, "kinetic_energy": "F 89%"}, {"frequency_cm-1": 269, "symmetry": "Au (∥ b)", "relative_intensity": 7, "raman_active": false, "kinetic_energy": "F 80%, Fe 16%"}, {"frequency_cm-1": 278, "symmetry": "Bg", "relative_intensity": null, "raman_active": true, "kinetic_energy": "F 88%"}, {"frequency_cm-1": 279, "symmetry": "Ag", "relative_intensity": null, "raman_active": true, "kinetic_energy": "F 89%"}, {"frequency_cm-1": 280, "symmetry": "Bg", "relative_intensity": null, "raman_active": true, "kinetic_energy": "F 86%"}, {"frequency_cm-1": 281, "symmetry": "Bu (⊥ b)", "relative_intensity": 3, "raman_active": false, "kinetic_energy": "F 81%, Fe 17%"}, {"frequency_cm-1": 282, "symmetry": "Au (∥ b)", "relative_intensity": 0, "raman_active": false, "kinetic_energy": "F 83%, Fe 16%"}, {"frequency_cm-1": 283, "symmetry": "Ag", "relative_intensity": null, "raman_active": true, "kinetic_energy": "F 85%"}, {"frequency_cm-1": 283, "symmetry": "Bg", "relative_intensity": null, "raman_active": true, "kinetic_energy": "F 80%"}, {"frequency_cm-1": 287, "symmetry": "Au (∥ b)", "relative_intensity": 4, "raman_active": false, "kinetic_energy": "F 83%"}, {"frequency_cm-1": 290, "symmetry": "Bu (⊥ b)", "relative_intensity": 14, "raman_active": false, "kinetic_energy": "F 81%, Fe 15%"}, {"frequency_cm-1": 292, "symmetry": "Ag", "relative_intensity": null, "raman_active": true, "kinetic_energy": "F 92%"}, {"frequency_cm-1": 299, "symmetry": "Au (∥ b)", "relative_intensity": 14, "raman_active": false, "kinetic_energy": "F 68%, Fe 31%"}, {"frequency_cm-1": 302, "symmetry": "Bg", "relative_intensity": null, "raman_active": true, "kinetic_energy": "F 93%"}, {"frequency_cm-1": 307, "symmetry": "Bu (⊥ b)", "relative_intensity": 10, "raman_active": false, "kinetic_energy": "F 71%, Fe 28%"}, {"frequency_cm-1": 317, "symmetry": "Ag", "relative_intensity": null, "raman_active": true, "kinetic_energy": "F 74%, Fe 21%"}, {"frequency_cm-1": 323, "symmetry": "Bg", "relative_intensity": null, "raman_active": true, "kinetic_energy": "F 76%, Fe 19%"}, {"frequency_cm-1": 324, "symmetry": "Ag", "relative_intensity": null, "raman_active": true, "kinetic_energy": "F 83%, Fe 16%"}, {"frequency_cm-1": 327, "symmetry": "Bg", "relative_intensity": null, "raman_active": true, "kinetic_energy": "F 83%, Fe 16%"}, {"frequency_cm-1": 329, "symmetry": "Bu (⊥ b)", "relative_intensity": 0, "raman_active": false, "kinetic_energy": "F 81%"}, {"frequency_cm-1": 331, "symmetry": "Au (∥ b)", "relative_intensity": 0, "raman_active": false, "kinetic_energy": "F 79%, Fe 20%"}, {"frequency_cm-1": 332, "symmetry": "Au (∥ b)", "relative_intensity": 3, "raman_active": false, "kinetic_energy": "F 81%"}, {"frequency_cm-1": 334, "symmetry": "Bu (⊥ b)", "relative_intensity": 0, "raman_active": false, "kinetic_energy": "F 80%, Fe 17%"}, {"frequency_cm-1": 359, "symmetry": "Ag", "relative_intensity": null, "raman_active": true, "kinetic_energy": "F 69%, Fe 28%"}, {"frequency_cm-1": 360, "symmetry": "Bg", "relative_intensity": null, "raman_active": true, "kinetic_energy": "F 69%, Fe 28%"}, {"frequency_cm-1": 394, "symmetry": "Ag", "relative_intensity": null, "raman_active": true, "kinetic_energy": "F 96%", "motion": "stretches Fe–F"}, {"frequency_cm-1": 395, "symmetry": "Bg", "relative_intensity": null, "raman_active": true, "kinetic_energy": "F 96%", "motion": "stretches Fe–F"}, {"frequency_cm-1": 397, "symmetry": "Bu (⊥ b)", "relative_intensity": 2, "raman_active": false, "kinetic_energy": "F 98%", "motion": "stretches Fe–F"}, {"frequency_cm-1": 397, "symmetry": "Au (∥ b)", "relative_intensity": 0, "raman_active": false, "kinetic_energy": "F 98%", "motion": "stretches Fe–F"}, {"frequency_cm-1": 409, "symmetry": "Ag", "relative_intensity": null, "raman_active": true, "kinetic_energy": "F 99%", "motion": "stretches Fe–F"}, {"frequency_cm-1": 410, "symmetry": "Bg", "relative_intensity": null, "raman_active": true, "kinetic_energy": "F 99%", "motion": "stretches Fe–F"}, {"frequency_cm-1": 464, "symmetry": "Bu (⊥ b)", "relative_intensity": 5, "raman_active": false, "kinetic_energy": "F 77%, Fe 23%", "motion": "stretches Fe–F"}, {"frequency_cm-1": 468, "symmetry": "Au (∥ b)", "relative_intensity": 9, "raman_active": false, "kinetic_energy": "F 76%, Fe 24%", "motion": "stretches Fe–F"}, {"frequency_cm-1": 470, "symmetry": "Bu (⊥ b)", "relative_intensity": 1, "raman_active": false, "kinetic_energy": "F 83%, Fe 17%", "motion": "stretches Fe–F"}, {"frequency_cm-1": 478, "symmetry": "Ag", "relative_intensity": null, "raman_active": true, "kinetic_energy": "F 74%, Fe 26%", "motion": "stretches Fe–F"}, {"frequency_cm-1": 479, "symmetry": "Au (∥ b)", "relative_intensity": 4, "raman_active": false, "kinetic_energy": "F 71%, Fe 29%", "motion": "stretches Fe–F"}, {"frequency_cm-1": 479, "symmetry": "Bu (⊥ b)", "relative_intensity": 87, "raman_active": false, "kinetic_energy": "F 74%, Fe 26%", "motion": "stretches Fe–F"}, {"frequency_cm-1": 479, "symmetry": "Bg", "relative_intensity": null, "raman_active": true, "kinetic_energy": "F 71%, Fe 29%", "motion": "stretches Fe–F"}, {"frequency_cm-1": 482, "symmetry": "Au (∥ b)", "relative_intensity": 65, "raman_active": false, "kinetic_energy": "F 79%, Fe 21%", "motion": "stretches Fe–F"}, {"frequency_cm-1": 482, "symmetry": "Ag", "relative_intensity": null, "raman_active": true, "kinetic_energy": "F 68%, Fe 32%", "motion": "stretches Fe–F"}, {"frequency_cm-1": 483, "symmetry": "Bu (⊥ b)", "relative_intensity": 100, "raman_active": false, "kinetic_energy": "F 70%, Fe 30%", "motion": "stretches Fe–F"}, {"frequency_cm-1": 484, "symmetry": "Au (∥ b)", "relative_intensity": 2, "raman_active": false, "kinetic_energy": "F 76%, Fe 24%", "motion": "stretches Fe–F"}, {"frequency_cm-1": 490, "symmetry": "Bg", "relative_intensity": null, "raman_active": true, "kinetic_energy": "F 74%, Fe 26%", "motion": "stretches Fe–F"}, {"frequency_cm-1": 492, "symmetry": "Ag", "relative_intensity": null, "raman_active": true, "kinetic_energy": "F 77%, Fe 23%", "motion": "stretches Fe–F"}, {"frequency_cm-1": 499, "symmetry": "Bg", "relative_intensity": null, "raman_active": true, "kinetic_energy": "F 71%, Fe 28%", "motion": "stretches Fe–F"}, {"frequency_cm-1": 500, "symmetry": "Ag", "relative_intensity": null, "raman_active": true, "kinetic_energy": "F 69%, Fe 31%", "motion": "stretches Fe–F"}, {"frequency_cm-1": 502, "symmetry": "Bu (⊥ b)", "relative_intensity": 59, "raman_active": false, "kinetic_energy": "F 73%, Fe 27%", "motion": "stretches Fe–F"}, {"frequency_cm-1": 505, "symmetry": "Au (∥ b)", "relative_intensity": 46, "raman_active": false, "kinetic_energy": "F 75%, Fe 25%", "motion": "stretches Fe–F"}, {"frequency_cm-1": 507, "symmetry": "Bg", "relative_intensity": null, "raman_active": true, "kinetic_energy": "F 73%, Fe 27%", "motion": "stretches Fe–F"}, {"frequency_cm-1": 509, "symmetry": "Au (∥ b)", "relative_intensity": 13, "raman_active": false, "kinetic_energy": "F 75%, Fe 24%", "motion": "stretches Fe–F"}, {"frequency_cm-1": 523, "symmetry": "Ag", "relative_intensity": null, "raman_active": true, "kinetic_energy": "F 67%, Fe 32%", "motion": "stretches Fe–F"}, {"frequency_cm-1": 536, "symmetry": "Bg", "relative_intensity": null, "raman_active": true, "kinetic_energy": "F 67%, Fe 33%", "motion": "stretches Fe–F"}, {"frequency_cm-1": 557, "symmetry": "Au (∥ b)", "relative_intensity": 3, "raman_active": false, "kinetic_energy": "F 92%", "motion": "stretches Fe–F"}, {"frequency_cm-1": 558, "symmetry": "Bu (⊥ b)", "relative_intensity": 3, "raman_active": false, "kinetic_energy": "F 92%", "motion": "stretches Fe–F"}, {"frequency_cm-1": 571, "symmetry": "Bu (⊥ b)", "relative_intensity": 2, "raman_active": false, "kinetic_energy": "F 89%", "motion": "stretches Fe–F"}, {"frequency_cm-1": 572, "symmetry": "Bg", "relative_intensity": null, "raman_active": true, "kinetic_energy": "F 96%", "motion": "stretches Fe–F"}, {"frequency_cm-1": 572, "symmetry": "Ag", "relative_intensity": null, "raman_active": true, "kinetic_energy": "F 97%", "motion": "stretches Fe–F"}, {"frequency_cm-1": 573, "symmetry": "Au (∥ b)", "relative_intensity": 0, "raman_active": false, "kinetic_energy": "F 87%", "motion": "stretches Fe–F"}, {"frequency_cm-1": 584, "symmetry": "Ag", "relative_intensity": null, "raman_active": true, "kinetic_energy": "F 77%, Fe 23%", "motion": "stretches Fe–F"}, {"frequency_cm-1": 585, "symmetry": "Bg", "relative_intensity": null, "raman_active": true, "kinetic_energy": "F 77%, Fe 23%", "motion": "stretches Fe–F"}, {"frequency_cm-1": 593, "symmetry": "Bu (⊥ b)", "relative_intensity": 0, "raman_active": false, "kinetic_energy": "F 67%, Fe 32%", "motion": "stretches Fe–F"}]}, "ground_state": {"method": "r²SCAN+U", "program": "dft", "energy_above_hull_meV_per_atom": 0, "magnetic_order": "antiferromagnetic"}, "notes_on_the_results": {"notes": ["The second strongest line, at 479 cm⁻¹, is 87% as strong as the strongest, so a small error could make them change places.", "The Born charges, as means over directions and each element's atoms, are 1.15 for Na, 2.70 for Ba, 3.33 for Fe and −1.17 for F. A line's dipole needn't follow from the mean Born charges, since their principal values run from −2.24 to −0.68 for F."]}, "run_times": {"this_property": ["r²SCAN+U finite-difference Γ-point phonons with their ground state (52 atoms, 16 k-points, spin-polarised): 79 min on 16 vCPUs (Intel Xeon).", "r²SCAN+U single point with Berry-phase polarisation, 79 runs (52 atoms, 40 k-points, spin-polarised): 52 s to 3.6 min each on 16 vCPUs, summing to 2.4 h.", "HSE06 single point (52 atoms, 6 k-points, spin-polarised): 2.2 min on 16 vCPUs (Intel Xeon).", "HSE06 DFPT permittivity and Born charges with their ground state (52 atoms, 6 k-points, further k-points of its own for the field's response, spin-polarised): 13 min on 32 vCPUs (AMD EPYC).", "Together these used 67 vCPU-hours."]}}